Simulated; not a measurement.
{"material": "amorphous Ge₂₀P₁₂In₈Se₆₀", "family": "infrared chalcogenide glasses", "design": {"base": "Se", "second": "Ge", "second_percent": 20, "third": "P", "third_percent": 12, "fourth": "In", "fourth_percent": 8}, "nominal_atomic_percent": {"Ge": 20.0, "In": 8.0, "P": 12.0, "Se": 60.0}, "method": "A learned potential (a NEP) cooled 6 melts of about 100 atoms (starting temperature 1200 K) at 0.7 K/ps, under 0.3 GPa, and another, PET-MAD, annealed them. r²SCAN+rVV10 then relaxed each glass's atoms and volume at 0 K. The melts were cooled under a load, which was chosen to bring six trial glasses near their measured densities. So fast a quench leaves more disorder than a real glass has, and the composition may really crystallise or unmix. VASP then calculated the cells in r²SCAN+rVV10 at one k-point, without spin. A cell counts as relaxed if no force is over 0.15 eV/Å. A learned potential proposes how the ions follow a strain or a field, and directions in which it slides are pinned. That can leave one cell's modulus a fifth too high. The moduli are Voigt's averages, an upper bound. Neighbours are counted within 0.4 Å of the sum of their covalent radii but not across four-membered rings, and their means are over the atoms. The mean bond length averages each kind of bond's median. The formation energy is from the elements' crystals and molecules, whose runs had their own cutoff and k-meshes, with no correction. The electrons' responses are plain r²SCAN's. The spectrum is of independent electrons on a finer mesh, with the empty bands raised by HSE06's shift. Tauc's line is fitted where α is 100,000 to 400,000 per cm. The index is at 1550 nm, from that spectrum alone. The index leaves out the defects' absorption, below the Tauc gap or under 0.25 eV in r²SCAN. A nearly gapless cell's index can be a fifth from the others'.", "check_against_measurements": {"summary": "Against measurements on chalcogenide films and glasses, this method's mean error, and its root-mean-square error in a change, were: density 3% low and 4% (32 cases, and 1 with no value); Young's modulus 14% low and 20% (32 cases); index 7% high and 11% (18 cases); dielectric constant κ 4% high and 24% (8 cases, and 2 with no value); Tauc gap 22% low and 29% (27 cases). Over amorphous materials of all sorts, they were 1% high and 2% for 50 bond lengths, and 1% high and 13% for 53 coordination numbers. Between like materials the Tauc gap did no better than predicting no change. There were too few cases to judge dielectric constant κ. No formation energy or thermal conductivity was compared.", "properties": {"density": {"bar": "met", "least_change_taken_as_resolved": "10%"}, "Young's modulus": {"bar": "missed, with an error in a change of 20%, against a bar of 13% and 44% for predicting no change", "least_change_taken_as_resolved": "22%"}, "refractive index": {"bar": "missed, with an error in a change of 11%, against a bar of 3.5% and 22% for predicting no change", "least_change_taken_as_resolved": "13%"}, "mean bond length": {"bar": "missed, with an error in a change of 2.7% among films, against a bar of 2% and 22% for predicting no change", "least_change_taken_as_resolved": "4%"}, "mean coordination number": {"bar": "missed, with an error in a change of 13% (15% among films), against a bar of 10% and 69% for predicting no change", "least_change_taken_as_resolved": "17%"}}, "failed": {"Tauc gap, between like materials": "an error in a change of 29%, against a bar of 9% and 24% for predicting no change"}}, "remarks": ["Tauc's line is fitted to the cells' mean r²SCAN spectrum of independent electrons, raised by that much, where α is 100,000 to 400,000 cm⁻¹."], "density_g_per_cm3": {"mean": 4.318, "standard_error": 0.022, "cells": 6}, "youngs_modulus_gpa": {"mean": 21.844, "standard_error": 0.671, "cells": 5}, "refractive_index": {"mean": 2.64, "standard_error": 0.01, "cells": 4}, "static_dielectric_constant": {"mean": 10.633, "standard_error": 0.131, "cells": 4}, "tauc_gap_ev": {"mean": 1.555, "standard_error": 0.059, "cells": 4}, "mean_coordination": {"mean": 2.807, "standard_error": 0.021, "cells": 6}, "mean_bond_length_angstrom": {"mean": 2.433, "standard_error": 0.01, "cells": 6}, "formation_energy_ev_per_atom": {"mean": -0.217, "standard_error": 0.004, "cells": 6}, "reuss_lower_bound_on_youngs_modulus_gpa": 19.584, "neighbours": {"Ge": {"P": {"number": 0.258, "median_distance_angstrom": 2.372}, "Se": {"number": 3.608, "median_distance_angstrom": 2.382}}, "In": {"P": {"number": 0.042, "median_distance_angstrom": 2.667}, "Se": {"number": 4.292, "median_distance_angstrom": 2.68}}, "P": {"Ge": {"number": 0.431, "median_distance_angstrom": 2.372}, "In": {"number": 0.028, "median_distance_angstrom": 2.667}, "P": {"number": 0.861, "median_distance_angstrom": 2.235}, "Se": {"number": 1.861, "median_distance_angstrom": 2.274}}, "Se": {"Ge": {"number": 1.203, "median_distance_angstrom": 2.382}, "In": {"number": 0.572, "median_distance_angstrom": 2.68}, "P": {"number": 0.372, "median_distance_angstrom": 2.274}, "Se": {"number": 0.022, "median_distance_angstrom": 2.351}}}, "spectrum": {"note": "Near and below the gap it includes the defect states that so fast a quench leaves.", "photon_energy_ev": [0.6, 1.1, 1.6, 2.1, 2.6, 3.1, 3.6, 4.1, 4.6], "epsilon_2": [0.0, 0.067, 0.714, 1.624, 3.247, 4.903, 6.189, 6.9, 7.503]}, "notes_on_the_results": {"remarks": ["Cell 4 gave no elastic constants. They came out unstable, which this method's noise can cause.", "HSE06's highest filled and lowest empty levels at Γ, which may be a defect's, lie 1.02, 1.13, 1.50, 1.21 eV apart in the cells. It puts the six levels on each side of the gap 0.53 eV further apart, on average, than r²SCAN does.", "The cells' own indices are 2.662, 2.619, 2.626, 2.653, and those cells' mean density is 4.343 g/cm³."]}, "run_times": ["melt and quench on a learned NEP in LAMMPS, and an anneal on PET-MAD-S 1.6, 6 runs (100 atoms): 1,306 to 1,534 s each on 4 vCPUs (AMD EPYC).", "r²SCAN+rVV10 relaxation in VASP, 6 runs (100 atoms): 465 to 1,282 s each on 16 vCPUs (AMD EPYC, Intel Xeon).", "r²SCAN response to a field in VASP, 4 runs (100 atoms): 1,567 to 2,418 s each on 16 vCPUs (AMD EPYC).", "r²SCAN+rVV10 force constants in VASP, 4 runs (100 atoms): 600 to 730 s each on 16 vCPUs (AMD EPYC).", "r²SCAN+rVV10 elastic constants in VASP, 5 runs (100 atoms): 792 to 1,096 s each on 16 vCPUs (AMD EPYC).", "HSE06 levels in VASP, 4 runs (100 atoms): 177 to 278 s each on 16 vCPUs (AMD EPYC, Intel Xeon).", "r²SCAN optical spectrum in VASP, 4 runs (100 atoms): 425 to 1,010 s each on 16 vCPUs (AMD EPYC, Intel Xeon).", "r²SCAN+rVV10 elastic constants in VASP, with no result: 1,158 s on 16 vCPUs (AMD EPYC)."]}